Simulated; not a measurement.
{"formula": "Pd6Al", "space_group": "R-3m", "property": "Bader charges", "method": {"name": "r²SCAN, with Bader's analysis of the density", "program": "our DFT code", "known_error": "In our tests on over 100 crystals, our DFT code's and VASP's mean charges of an element differed by 0.01 e in the median, and by about 0.3 e at most, in perchlorates, where our DFT code's match a calculation with all the electrons."}, "notes": ["Sites are numbered by element in the order of the structure's list, and are given only where an element's atoms differ by 0.05 e or more.", "A Bader charge is not an oxidation state: in a salt it's usually smaller, and in an alloy it also counts how the atoms share the space.", "Our own script averages the atoms' charges, and gives any maximum of the density on a bond between two like atoms of a non-metal or metalloid to those atoms.", "Electrons between the atoms, as in an electride, count as an atom's unless the density has a maximum there."], "structure": {"cell": {"a": 4.379, "c": 18.719}, "sites": [["Pd", "6c", 0, 0, 0.1382], ["Pd", "6c", 0, 0, 0.2888], ["Pd", "6c", 0, 0, 0.4301], ["Al", "3a", 0, 0, 0]], "relaxed_in": "r²SCAN", "starting_structure": "a calculated one from the Alexandria database"}, "values": {"mean_charges_e": {"Pd": -0.3, "Al": 1.82}, "charges_of_unlike_sites_e": {"Pd1": -0.26, "Pd2": -0.56, "Pd3": -0.09}, "mean_basin_volumes_Å3": {"Pd": 16.1, "Al": 6.9}}, "ground_state": {"method": "r²SCAN", "program": "our DFT code", "energy_above_hull_meV_per_atom": 78, "magnetic_order": "none"}, "run_times": {"this_property": ["Our DFT code, r²SCAN single point with Bader charges (7 atoms, 864 k-points): 28 s on 4 vCPUs (Intel Xeon)."]}}